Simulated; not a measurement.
{"material": "amorphous Zr₅₉B₂₅Ti₁₆", "nominal_atomic_percent": {"B": 25.0, "Ti": 16.0, "Zr": 59.0}, "how_its_cells_were_made": "The learned potential PET-MAD-S 1.6 cooled 6 melts of about 100 atoms (starting temperature 3700 to 4100 K) at 100 to 110 K/ps, with its pressure corrected to DFT's, to 45% of their starting temperature, and then to 300 K in a few ps. VASP, in r²SCAN at one k-point, without spin, then relaxed each glass's atoms and volume at 0 K. So fast a quench leaves more disorder than a real glass has, and the composition may really crystallise or unmix.", "cell": "Number 2 of 6. One cell's values scatter about the glass's.", "atoms_in_the_cell": {"B": 26, "Ti": 16, "Zr": 60}, "structure": {"method": "A learned potential's quench, relaxed in r²SCAN by VASP.", "cubic_cell_side_angstrom": 12.243, "positions_angstrom": {"B": [[0.01, 1.6, 2.28], [5.72, 1.43, 0.18], [3.33, 6.51, 6.68], [6.9, 6.89, 6.59], [4.64, 7.28, 0.54], [3.09, 2.25, 7.26], [0.17, 5.39, 4.96], [8.93, 4.57, 7.02], [11.01, 1.39, 3.43], [5.4, 10.47, 4.33], [0.3, 3.27, 1.78], [9.47, 5.04, 8.71], [11.78, 9.98, 0.96], [6.81, 10.18, 5.35], [4.11, 5.61, 0.42], [0.94, 9.44, 0.07], [6.52, 11.37, 8.7], [7.7, 5.45, 6.03], [11.85, 0.97, 10.21], [7.16, 1.9, 11.61], [6.51, 2.28, 3.32], [2.81, 6.63, 8.35], [4.41, 2.79, 6.24], [8.85, 3.49, 8.41], [6.28, 10.19, 0.9], [11.38, 10.29, 4.11]], "Ti": [[10.88, 2.94, 9.56], [8.47, 10.57, 9.52], [0.4, 1.77, 12.16], [5.04, 1.17, 7.9], [12.2, 3.0, 4.32], [0.62, 0.07, 4.03], [9.83, 2.23, 6.78], [2.65, 12.05, 7.34], [0.19, 5.49, 2.67], [5.28, 5.42, 5.85], [4.66, 3.32, 4.06], [7.19, 9.18, 7.38], [10.0, 8.9, 2.6], [5.04, 10.79, 6.7], [2.58, 4.01, 12.12], [10.77, 0.05, 5.21]], "Zr": [[11.76, 4.63, 12.17], [1.98, 2.13, 9.54], [0.42, 10.28, 6.2], [2.31, 4.3, 5.67], [2.22, 7.15, 4.48], [6.38, 11.82, 11.26], [9.82, 4.79, 4.69], [8.73, 10.03, 0.13], [2.11, 7.0, 0.66], [11.43, 4.51, 7.18], [5.13, 8.24, 5.17], [7.51, 10.51, 3.03], [2.84, 8.97, 7.32], [0.84, 9.19, 2.7], [2.82, 1.38, 4.99], [3.41, 9.76, 11.95], [5.65, 0.6, 4.89], [8.56, 3.94, 11.13], [7.77, 1.48, 9.18], [3.35, 0.94, 11.86], [3.81, 6.55, 10.52], [11.35, 10.81, 11.07], [5.16, 7.44, 8.17], [10.68, 12.19, 8.35], [3.03, 10.53, 4.51], [11.31, 7.63, 4.72], [8.69, 1.55, 4.15], [1.55, 11.65, 1.38], [0.77, 6.87, 7.15], [5.26, 2.93, 10.53], [10.63, 11.78, 2.04], [8.02, 7.52, 4.43], [7.83, 12.08, 6.73], [5.46, 3.45, 1.26], [7.7, 1.07, 1.56], [1.3, 11.4, 9.84], [2.4, 2.42, 2.3], [10.16, 3.01, 1.81], [7.2, 4.61, 3.46], [6.32, 5.76, 11.63], [4.86, 0.07, 2.08], [10.99, 9.16, 8.46], [4.01, 4.39, 8.17], [11.15, 6.37, 9.65], [1.36, 8.28, 10.01], [9.4, 6.0, 1.59], [4.19, 10.94, 9.41], [9.59, 0.95, 11.42], [9.43, 9.85, 5.6], [8.69, 7.32, 10.56], [11.41, 7.77, 0.24], [4.43, 5.94, 2.71], [6.98, 3.05, 6.29], [6.19, 8.87, 10.85], [7.06, 7.8, 1.44], [4.51, 9.09, 2.28], [1.29, 5.05, 9.69], [9.34, 6.98, 7.18], [0.52, 1.71, 6.99], [7.02, 5.18, 8.55]]}}, "density": {"method": "The volume that VASP's r²SCAN gave after the learned potential's quench.", "known_error": "Against 31 measured amorphous metals it was 3% high on average, and its root-mean-square error in a change was 9%.", "g_per_cm3": 5.9}, "resistivity": {"method": "Calculated by the Kubo–Greenwood formula, in r²SCAN without spin, by our plane-wave PAW DFT code, at 500 eV on a shifted 3×3×3 mesh. The formula's delta function is broadened to a half-width of 0.1 eV at 1/e of its height. The conductivity is averaged over the axes. The structure is VASP's relaxed one, with no thermal motion, so the temperature enters only by the Fermi function. Spin–orbit coupling, localisation beyond the cell, and a real sample's impurities, voids and surfaces are left out.", "known_error": "It narrowly missed our bar on 93 measured amorphous metals with under 40% of Mn, Fe and Co. It was about 10% low on average, and the root-mean-square error of the logarithm was 26% (32% among films), against 53% for one constant. By a split made afterwards, the 71 that are based on transition metals give 21% against 28%, with 83% of clearly different pairs in the right order, where our bar is 85%. All ten that measure over 300 µΩ cm came out at 0.4 to 0.7 of that. Only one of the 93 held nitrogen, and none was a boride or phosphide of an early transition metal.", "at_300_k_microohm_cm": 179.0, "at_other_broadenings_microohm_cm": {"0.05 eV": 189.0, "0.2 eV": 182.0, "0.4 eV": 171.0}, "notes_on_the_results": {"cautions": ["Among the checked alloys that were calculated at 100 to 200 µΩ cm, one constant did as well as this method (22%), so a small difference from another such alloy may not be real."]}}, "density_of_states": {"method": "Our sums over the same levels, in r²SCAN without spin, by our plane-wave PAW DFT code, each broadened by exp(−x²/s²) with s = 0.15 eV, and counting both spins.", "known_error": "It wasn't checked against measurements. A measured Sommerfeld coefficient is larger than the bare one, by the electrons' coupling to vibrations and spins.", "at_the_fermi_level_per_ev_and_atom": 0.87}, "run_times": ["r²SCAN ground state and Kubo–Greenwood sums in our DFT code (102 atoms): 229 s on 16 vCPUs (AMD EPYC)."]}